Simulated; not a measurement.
{"formula": "Rb2Mg5As4", "space_group": "Cmcm", "property": "point defect", "of": {"defect": "Ba on Rb's site"}, "method": {"name": "HSE06 supercell at one k-point, with the atoms held where r²SCAN+rVV10 left them after a search in PBEsol, and corrected for its size", "program": "VASP 6.6.1, with our DFT code for the band gap and the permittivities, and pydefect 0.10.1 for the correction"}, "notes": ["Charges from +1 to −3 were calculated, in a supercell of 66 atoms whose images lie 12.2 Å apart. There, at one mean-value k-point, away from Γ, VASP relaxed 18 defect structures with PBEsol, and then, with r²SCAN+rVV10, the best at each charge that the defect held. A relaxation stops, often at its first step in the second functional, once it is predicted to gain under 4 meV more in the first or 8 meV in the second, and that gain is counted. One that runs out of steps may have up to 50 meV left. The size correction (after Kumagai and Oba) uses a static permittivity of 11.1 to 12.8 by axis.", "Only the nearest neighbours are listed, so longer bonds may be left out.", "A shallow level's depth isn't the hybrid's own, since the model takes its mass and permittivity from the study in r²SCAN.", "The remaining notes are on the crystal's structure and ground state.", "The gap in r²SCAN+rVV10 is typically 20 to 30% too narrow, by our tests."], "caution": "Some of these results are doubtful; see the notes after them.", "structure": {"cell": {"a": 12.218, "b": 7.332, "c": 12.309}, "sites": [["Rb", "8e", 0.2123, 0, 0], ["Mg", "4c", 0, 0.0061, 0.25], ["Mg", "8f", 0, 0.3588, 0.6093], ["Mg", "8g", 0.1441, 0.3741, 0.25], ["As", "8f", 0, 0.2726, 0.0964], ["As", "8g", 0.1567, 0.7452, 0.25]], "relaxed_in": "r²SCAN+rVV10", "starting_structure": "a guess, made by putting other elements into another crystal's structure, and relaxing or resizing it with learned potentials"}, "values": {"host_band_gap_eV": 2.1, "stable_charges": [1, 0], "transition_levels": [{"charges": "+1/0", "above_valence_band_eV": 2.09, "below_conduction_band_eV": 0.02, "kind": "shallow donor"}]}, "ground_state": {"method": "r²SCAN+rVV10", "program": "our DFT code", "energy_above_hull_meV_per_atom": 0, "magnetic_order": "none"}, "notes_on_the_results": {"notes": ["VASP then ran HSE06 on two of the defect's structures and on the perfect cell, with the atoms held. Those are the states that were stable in r²SCAN or might become so, and the hybrid hasn't tested any other charge. The valence-band top is the perfect cell's highest level, moved by r²SCAN's step from its k-point to the true top, and the gap of 2.1 eV is HSE06's by our DFT code.", "As the Fermi level rises through the gap, the defect's charge goes from +1 to 0. (+1/0) is shallow: no deeper state of its electron was found, and a hydrogen-like model with a calculated band mass of 0.16 free-electron masses binds it by roughly 0.016 eV. No negative state was found to be stable in the gap.", "Counting from the valence-band top, the study from r²SCAN+rVV10's energies, in the same gap, has (+1/0) shallow, about 0.016 eV from the conduction-band bottom by a hydrogen-like model.", "At a charge of +1, it has 8 As at 3.36 to 4.09 Å, 10 Mg at 3.72 to 4.21 Å and 2 Rb at 3.88 Å, where Rb had 8 As at 3.48 to 4.07 Å, 10 Mg at 3.66 to 4.21 Å and 2 Rb at 3.78 Å.", "At a charge of −1 the extra electrons spread widely from each of the search's usual starting structures that settled in PBEsol, whose conduction band lies too low. So four distorted starting structures were relaxed again at a k-point where that band lies 0.18 eV higher. None gave a settled structure with those electrons localised in the gap. A DX centre isn't ruled out."], "on_the_method": {"known_error": "Twenty donors' levels were 0.13 eV from measured ones on average, but the eight deeper than 0.1 eV were 0.3 off and the worst 1.2."}}, "run_times": {"this_property": ["Our DFT code, r²SCAN single point (22 atoms, 16 k-points): 16 s on 4 vCPUs (Intel Xeon).", "Our DFT code, r²SCAN single point (22 atoms, 81 k-points): 9 s on 16 vCPUs (AMD EPYC).", "Our DFT code, r²SCAN single point with band energies, 2 runs (22 atoms, 16 k-points): 6 s (bands at 17 k-points) and 18 s (bands at 43 k-points) on 16 vCPUs.", "Our DFT code, r²SCAN single point with band energies, 2 runs (22 atoms): 28 s (16 k-points, bands at 8 k-points) and 37 s (32 k-points, bands at 4 k-points) on 4 vCPUs (Intel Xeon).", "Our DFT code, HSE06 single point with band energies (22 atoms, 24 k-points, bands at 1 k-point): 1.9 min on 32 vCPUs (Intel Xeon).", "Our DFT code, r²SCAN DFPT Γ-point phonons, permittivity and Born charges with their ground state (22 atoms, 32 k-points, further k-points of its own for the field's response): 2.5 min on 16 vCPUs (AMD EPYC).", "pydefect, finite-size charge corrections, 21 runs: 2 to 3 s each on 4 vCPUs, summing to 46 s.", "Its runs, timed or not, include those on the perfect crystal, and the semilocal search for the defect's structures."]}}